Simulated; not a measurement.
{"fragment": "Al(CH3CH(CH2)CH3)2(acac)", "formula": "AlC13H25O2", "abbreviations": {"CH3CH(CH2)CH3": "isobutyl, C4H9", "acac": "acetylacetonate, C5H7O2"}, "face": "NiAl(110)", "about": "Part of a network of reactions for the thermal atomic layer deposition of NiAl on itself. The slab was cut from the crystal at rev-vdW-DF2's lattice (a = 2.881 Å), and is 6.2 Å thick, with its lowest 50% of atoms held and Al and Ni outermost. In rev-vdW-DF2 it had the lowest surface energy of 8 endings of 5 low-index faces that aren't polar, each in its smallest cell, at chemical potentials midway between those of the film's equilibria with its two neighbouring solids. In rev-vdW-DF2's tests of this slab with Cl, CO and an adatom, a finer k-mesh than the energies' moved an energy of adsorption by up to 0.02 eV (1.2%), a wider cell (where the site was the same) by 0.01 eV (1.1%), and more held layers by 0.04 eV (2.9%), where the percentages are of those energies' mean size.", "method": "Plane-wave PAW DFT. rev-vdW-DF2 made the structures and vibrations, from starts that learned potentials proposed, and r²SCAN+rVV10, optB88-vdW and RPBE are single points on those structures. optB88-vdW is close kin to rev-vdW-DF2, so their agreement shows little, and RPBE has no dispersion, so it binds large fragments too weakly. A star marks what is adsorbed. Each fragment is alone in its cell on a clean face, where a film that grows is crowded and rough. Energies are electronic, with no zero-point energy unless they say so. The slab is Al56Ni56, with its lowest 56 atoms held, in a cell of 1.64 nm² by 27.5 Å, with a dipole correction. Its k-mesh is 2×2 shifted for structures and 3×3 for energies, which are extrapolated from a Gaussian smearing of 0.2 eV. Each energy had a search for lower electronic states. rev-vdW-DF2's also tested for a magnet, and the other methods have spin only where it found one. Free molecules and solids were relaxed in rev-vdW-DF2 too, in cells and meshes of their own, and each method has one cutoff for them and the slab. Atoms count as bonded within 1.22 times the sum of their covalent radii plus 0.1 Å, and hollows of different stacking aren't told apart. Wavenumbers are with the slab held still, so by the reduced mass the stretch of a bond to one of its atoms is too low, by up to about half where that atom is much the lighter.", "search": "The learned potential PET-MAD relaxed 112 starts, which were made by docking it at random sites. It then tried 96 changes to the lowest. Another learned potential relaxed 144 more starts. DFT relaxed 4 of the proposed structures.", "known_errors": ["Against 9 binding energies of H, O and small molecules on Ru, Rh and Ir, derived from measurements, the mean absolute error was 0.33 eV (29% of the mean size) in rev-vdW-DF2, 0.49 (43%) in r²SCAN+rVV10, 0.33 (29%) in optB88-vdW and 0.29 (25%) in RPBE. In rev-vdW-DF2, all of them were too strong. RPBE's error is mostly that of NH₃ and two alkanes, which it binds too weakly or not at all. In rev-vdW-DF2, 7 differences between them of over 0.2 eV (0.61 on average) were 25% off, and 100% had the right sign. So rev-vdW-DF2 missed our pass mark (0.2 eV and 25%, with differences under 50% off and 85% right in sign). Trends between faces are barely tested. No measured case had a halogen, a precursor or a large ligand, or was on Mo or a compound.", "In all 26 whole reactions that were checked against tabulated enthalpies (of metal halides, carbonyls and RuO₄), all four methods put the way from the gaseous precursor to the film too far uphill, by a mean 1.6 to 1.9 eV a molecule (47% to 57% of the mean size). Their spread doesn't show this error, and how it's shared among the steps is unknown.", "A random 75 early fragments were searched again, about three times as hard and from another seed. In rev-vdW-DF2 that found a state over 0.1 eV lower (3% of a mean formation energy) in 6 of them, by at most 0.8 eV. The larger ones among them had had about 50 to 65 starts on PET-MAD, where later ones have 112."], "first_starts_that_became_something_else_on_PET-MAD": {"Al(CH3CH(CH2)CH3)(acac)* + CH3CH(CH2)CH3*": 4}, "adsorption_energy_eV": {"reaction": "Al(CH3CH(CH2)CH3)2(acac)(g) → Al(CH3CH(CH2)CH3)2(acac)*", "rev-vdW-DF2": -1.21, "r²SCAN+rVV10": -1.45, "optB88-vdW": -1.32, "RPBE": 1.4, "range": "2.85 eV, 212% of their mean size (0.24 eV without RPBE)", "signs": "differ, but only by RPBE's"}, "formation_energy_eV": {"reaction": "Al(solid) + 13 CH4(g) + 2 H2O(g) → Al(CH3CH(CH2)CH3)2(acac)* + 15.5 H2(g)", "rev-vdW-DF2": 7.33, "r²SCAN+rVV10": 8.31, "optB88-vdW": 6.81, "RPBE": 12.32, "range": "5.51 eV, 63% of their mean size (1.50 eV without RPBE)", "signs": "agree"}, "desorption": {"about": "Whole, by detailed balance with an ideal gas, assuming that every collision sticks with no barrier, on 15 sites a nm². It may react sooner. The adsorbate's atoms vibrate harmonically on a rigid slab, with imaginary modes and those under 50 cm⁻¹ raised to that, which understates the entropy of what is loosely bound.", "°C": [200, 300, 400], "rev-vdW-DF2_zero_point_change_on_adsorbing_eV": -0.02, "free_energy_of_adsorption_at_10_Pa_eV": {"rev-vdW-DF2": [0.47, 0.82, 1.17], "r²SCAN+rVV10": [0.22, 0.57, 0.93], "optB88-vdW": [0.35, 0.71, 1.06]}, "log10_rate_constant_per_s": {"rev-vdW-DF2": [8.7, 10.9, 12.4], "r²SCAN+rVV10": [6.0, 8.7, 10.6], "optB88-vdW": [7.5, 9.9, 11.6], "range": [2.7, 2.2, 1.8]}, "unbound_at_this_structure_or_too_weakly_bound_for_a_rate_in": ["RPBE"]}, "in_rev-vdW-DF2": {"bonded": "C to 1 Ni (×2); O to 1 Al (×2); C to 1 Al and 1 Ni", "bonds_to_the_slab_Å": {"C32–Ni(s)": [2.05], "O33–Al(s)": [1.92], "C34–Ni(s)": [2.12], "C36–Ni(s)": [2.07], "C36–Al(s)": [2.51], "O41–Al(s)": [1.86]}, "own_bonds_Å": {"Al1–C2": 1.99, "C2–C5": 1.54, "C5–C7": 1.53, "C5–C11": 1.53, "Al1–C15": 1.98, "C15–C18": 1.54, "C18–C20": 1.53, "C18–C24": 1.53, "C28–C32": 1.51, "Al1–O33": 1.9, "C32–O33": 1.44, "C32–C34": 1.43, "C34–C36": 1.48, "C36–C37": 1.52, "Al1–O41": 1.89, "C36–O41": 1.47}, "bader_charge_e": -1.41, "bader_charges_e": {"Al1": 2.36, "C2": -0.66, "C5": 0.09, "C7": 0.02, "C11": 0.03, "C15": -0.68, "C18": 0.08, "C20": 0.01, "C24": 0.02, "C28": 0.03, "C32": 0.3, "O33": -1.39, "C34": -0.16, "C36": 0.24, "C37": 0.03, "O41": -1.4}, "work_function_eV": {"clean": 4.87, "with_it": 4.48}, "d_band_centre_of_the_bonded_atoms_when_clean_eV": -1.54, "largest_move_of_a_slab_atom_Å": 0.32, "wavenumbers_cm-1": "22 34 48 50 70 78 86 96 106 120 149 163 167 191 215 223 233 245 246 248 260 268 277 285 293 303 337 350 360 379 390 403 412 415 437 485 526 546 567 605 622 664 672 696 743 761 795 802 883 894 897 918 930 931 937 943 980 987 994 999 1014 1023 1048 1054 1104 1145 1148 1156 1159 1165 1186 1191 1223 1275 1291 1304 1310 1343 1346 1348 1354 1360 1367 1375 1384 1394 1409 1415 1423 1425 1428 1433 1433 1441 1444 1451 1453 1454 2766 2867 2887 2893 2900 2912 2918 2918 2921 2924 2927 2928 2976 2977 2977 2980 2983 2984 2987 2991 2994 2995 2997 2999 3021", "poses_and_their_eV_above_it_on_the_structures_mesh": [["C to 1 Ni (×2); O to 1 Al (×2); C to 1 Al and 1 Ni", 0.0], ["C to 1 Al and 1 Ni; O to 1 Al (×2); C to 1 Ni (×2)", 0.05], ["C to 1 Ni (×2); O to 1 Al (×2); C to 1 Al and 1 Ni", 0.09], ["C to 1 Al; C to 1 Ni; O to 1 Al", 0.17]], "structure_Å": "Al1 0.00 0.00 3.07; C2 0.41 -0.83 4.83; H3 -0.52 -1.33 5.18; H4 1.17 -1.63 4.78; C5 0.83 0.19 5.91; H6 0.02 0.94 6.00; C7 2.11 0.94 5.54; H8 2.96 0.25 5.47; H9 2.36 1.71 6.29; H10 2.02 1.45 4.56; C11 0.99 -0.48 7.28; H12 1.25 0.25 8.06; H13 0.06 -0.98 7.59; H14 1.79 -1.24 7.25; C15 -0.89 1.76 3.18; H16 -0.45 2.22 4.09; H17 -0.58 2.44 2.36; C18 -2.42 1.79 3.32; H19 -2.85 1.52 2.33; C20 -2.93 3.19 3.68; H21 -2.56 3.49 4.68; H22 -2.59 3.94 2.95; H23 -4.04 3.22 3.71; C24 -2.95 0.74 4.31; H25 -2.51 0.89 5.31; H26 -4.04 0.80 4.40; H27 -2.70 -0.28 3.98; C28 3.38 -1.41 2.72; H29 3.86 -2.40 2.65; H30 3.15 -1.22 3.78; H31 4.10 -0.65 2.38; C32 2.10 -1.34 1.92; O33 1.54 -0.02 1.97; C34 1.25 -2.49 1.90; H35 1.72 -3.40 2.32; C36 -0.23 -2.58 1.81; C37 -0.87 -3.47 2.86; H38 -1.95 -3.54 2.70; H39 -0.69 -3.06 3.87; H40 -0.45 -4.48 2.82; O41 -0.80 -1.22 1.88; Ni(s) 1.96 -1.97 -0.02; Al(s) 1.74 0.68 0.19; Al(s) -0.83 -0.90 0.04; Ni(s) -0.53 -3.42 -0.05"}, "run_times": ["a search for a fragment's poses with the learned potential PET-MAD (153 atoms): 1,242 s on 16 vCPUs (AMD EPYC).", "relaxations with a learned potential, and not DFT (153 atoms): 44 s on one shared H100.", "rev-vdW-DF2 relaxation of a slab, 5 runs (112 to 153 atoms): 39 to 1,747 s each on 16 vCPUs (AMD EPYC, Intel Xeon).", "rev-vdW-DF2 single point on a slab, with a search for lower electronic states, 3 runs (112 to 153 atoms): 33 to 412 s each on 16 vCPUs (AMD EPYC).", "r²SCAN+rVV10 single point on a slab, with a search for lower electronic states, 2 runs (112 to 153 atoms): 213 to 282 s each on 16 vCPUs (AMD EPYC).", "optB88-vdW single point on a slab, with a search for lower electronic states, 2 runs (112 to 153 atoms): 73 to 108 s each on 16 vCPUs (AMD EPYC).", "RPBE single point on a slab, with a search for lower electronic states, 2 runs (112 to 153 atoms): 48 to 71 s each on 16 vCPUs (AMD EPYC).", "rev-vdW-DF2 force constants of an adsorbate by finite differences in the DFT code, 7 runs (153 atoms): 918 to 4,169 s each on 16 vCPUs (AMD EPYC, Intel Xeon)."]}